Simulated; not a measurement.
{"formula": "SmIr2Si2", "space_group": "I4/mmm", "property": "orbital make-up of the electronic states", "method": {"name": "r²SCAN, with Löwdin's projections of the states", "program": "our DFT code", "known_error": "In our tests on 61 crystals, our DFT code and VASP agreed within 0.05 eV on a centre and 1 point on a share nine times in ten, but another choice of orbitals often changes a share by 10 to 60% of itself, and typically moves a centre by 0.1 eV, or by 0.3 for an early metal's d and 0.7 for a metal's p."}, "notes": ["Our DFT code projects the states on free atoms' orbitals, made orthogonal by Löwdin's method, and our own script averages over energy, so counts and shares are approximate.", "A shell's centre is the mean energy of the middle 80% of its filled states, over all its element's atoms, and its marks are the means around their 10% and 90% points. Its count includes its share of the bonds, so a formally empty shell has one too.", "Energies are from the Fermi level, and states are counted down to −12 eV, or −17 for Sm 5d and Si 3p. A shell may have gaps between its marks, so its centre is a mean and needn't be a level. Weight in a distant band can pull a mark far out, and the centre too.", "Densities of states are of both spins, and are converged to about 5%, except beside narrow peaks and in dips. Those at the Fermi level are averaged over about 0.1 eV, so beside a steep edge they take in its tail.", "The rest of the states lies in shells that aren't named, such as most elements' outer s, or in no orbital, as between the atoms. Most metals' empty p shells aren't projected on, so their neighbours' counts and shares take in part of that weight.", "The d shell of Sm is wide enough to take in part of the neighbours' states, so its weight in the filled states and at the Fermi level can be too high.", "These states are calculated without spin–orbit coupling, which would split Ir 5d.", "The remaining notes are on the crystal's structure and ground state.", "Sm is calculated as trivalent, with its 4f electrons held in the core, so their moment and levels are left out. Its PAW file is pslibrary's, regenerated with an added f projector that was set by agreement with VASP.", "The ground state's values with spin–orbit coupling are our DFT code's without it, plus the changes that VASP finds in r²SCAN, since our DFT code can't add it with our PAW files that hold 4f electrons in the core."], "caution": "The crystal's structure or ground state is in some doubt; see the notes after the results.", "values": {"filled_shells": {"Sm 5d": {"electrons_per_atom": 2.3, "centre_eV": -3.2, "lower_mark_eV": -8.4, "upper_mark_eV": -0.5}, "Ir 5d": {"electrons_per_atom": 8.1, "centre_eV": -3.81, "lower_mark_eV": -6.5, "upper_mark_eV": -1.7}, "Si 3p": {"electrons_per_atom": 2.8, "centre_eV": -4.55, "lower_mark_eV": -7.4, "upper_mark_eV": -1.5}}, "states_at_the_fermi_level_per_eV_per_atom": 0.38, "mean_states_per_eV_per_atom_in_ranges_from_the_fermi_level": {"−1.5 to 0 eV": 0.38, "−0.3 to 0 eV": 0.31, "0 to 0.3 eV": 0.31, "0 to 1.5 eV": 0.46}, "shares_at_the_fermi_level_percent": {"Ir 5d": 34, "Sm 5d": 33, "Si 3p": 21, "the rest": 12}, "states_at_the_fermi_level_per_eV_per_atom_of_its_element": {"Sm 5d": 0.63, "Ir 5d": 0.32, "Si 3p": 0.2}}, "structure": {"cell": {"a": 4.084, "c": 10.049}, "sites": [["Sm", "2a", 0, 0, 0], ["Ir", "4d", 0, 0.5, 0.25], ["Si", "4e", 0, 0, 0.3759]], "relaxed_in": "r²SCAN", "starting_structure": "a calculated one from the Materials Project"}, "ground_state": {"method": "r²SCAN", "program": "our DFT code", "energy_above_hull_meV_per_atom": 0, "magnetic_order_without_4f_moments": "none"}, "notes_on_the_results": {"notes": ["Within 1.5 eV of the Fermi level the density of states, per eV and atom and averaged over about 0.1 eV, is highest (0.86) at +1.20 eV. Within 1.5 eV of the Fermi level it is lowest (0.27) at +0.25 eV.", "The remaining notes are on the crystal's structure and ground state.", "Learned potentials relaxed some other structures of this formula and put them higher, and DFT didn't calculate them, so one may still be lower."]}, "run_times": {"this_property": ["Our DFT code, r²SCAN single point with density of states (5 atoms, 9×9×9 k-mesh, 17×17×17 k-mesh for the density of states): 19 s on 4 vCPUs (AMD EPYC)."]}}